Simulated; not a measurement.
{"formula": "MnCoAlSi", "space_group": "Pmmm", "property": "magnetocrystalline anisotropy and orbital moments", "method": {"name": "r²SCAN with spin–orbit coupling, in the projected form, by second variation, summed by tetrahedra", "program": "dft", "known_error": "On 20 ferromagnetic metals in our tests, given their measured structures and orders, it had the measured easy direction for 16 and the anisotropy constant within a factor of two for 10, but another order can reverse its sign. r²SCAN has no unique form for spins that can tilt. On 60 random magnets with small cells, in the DFT code but with smearing, older PAW data and coarser k-meshes, the spin–orbit part in its multicollinear form, which we trust less, differed from the projected form's by a median of 21%, and had the other sign for 6. In the projected form, second variation came within 10% of self-consistent runs for 56 of the 58 of those that had both."}, "notes": ["The anisotropy is for 0 K, and includes the dipolar energy. We haven't tested the orbital moments against measurements.", "The remaining notes are on the crystal's structure and ground state.", "r²SCAN puts the magnetic metals Cr, Fe and Co too low in energy beside many of their compounds, so one that has been made can seem unstable, most of all where that element is among its competing phases.", "r²SCAN can give a metal moments that are too large, or that the real one lacks, and can choose the wrong order."], "caution": "Some of these results are doubtful; see the notes after them.", "structure": {"cell": {"a": 2.781, "b": 3.967, "c": 4.026}, "sites": [["Mn", "1a", 0, 0, 0], ["Co", "1g", 0, 0.5, 0.5], ["Al", "1d", 0.5, 0, 0.5], ["Si", "1f", 0.5, 0.5, 0]], "relaxed_in": "r²SCAN", "starting_structure": "a calculated one from the Alexandria database"}, "values": {"anisotropy_constant_MJ_per_m3": 0.0038, "anisotropy_energy_meV_per_magnetic_atom": 0.0005, "hard_axis": "b", "direction_is_clear_of_the_k_point_error": false, "spin_magnetisation_T": 0.19, "orbital_moments_μB": {"spins along a": {"Mn": 0.023, "Co": 0.021, "Al": 0.0}, "spins along c": {"Mn": 0.019, "Co": 0.024, "Al": 0.002}}}, "ground_state": {"method": "r²SCAN", "program": "dft", "energy_above_hull_meV_per_atom": 105, "magnetic_order": "ferrimagnetic"}, "notes_on_the_results": {"notes": ["In the calculated order, spins are parallel out to 2.78 Å, and opposed in all of the Co–Mn pairs at 2.83 Å and in all at 3.97 Å. The real crystal's pattern can be another.", "Spin–orbit coupling is added to the collinear state by second variation. In r²SCAN the spin moments within atomic spheres are Mn 1.38, Co −0.72, Si −0.04 μB. The magnetic atoms are taken to be those of Mn and Co.", "The easiest direction comes out as a. Spins along c cost 0.0005 meV per magnetic atom more, and along b, the hardest, 0.0351. The barrier between the first two is K = 0.0038 MJ/m³, to within about 0.0151 from the k-points and how they are summed. K is too near its error, so which direction is easier isn't settled.", "In meV per magnetic atom, the energy along c less that along a is made of −0.0104 from spin–orbit coupling in second variation with smearing, +0.0015 from removing the smearing and +0.0095 from the dipolar fields between the atoms (without a sample's shape). Half the change in each element's spin–orbit energy is Mn −0.0172, Co +0.0071, Al +0.0002, Si −0.0004. That splits what two elements cause together equally between them, and would add up to the first part if second order were exact.", "Orbital moments are means over a site's atoms, projected on orthogonalised (Löwdin) atomic orbitals, in second variation, and positive where parallel to the atom's spin.", "The anisotropy field 2|K|/M would be 0.050 T and the hardness 0.36, but no field, magnetic hardness or energy product is given as a value, since K's sign isn't settled.", "The dipolar part is summed over the spin density of the run without spin–orbit coupling. It leaves out each atom's field on itself, taking an atom to be all the points that lie nearest to it. With touching spheres as the atoms, it would be +0.0086 meV per magnetic atom, in place of +0.0095.", "In its projected form, r²SCAN sees the spin density only along the direction that is being tested, so a tilt of the spins away from that direction has no exchange field.", "The finest k-mesh has 8,192 points. The directions' energies are summed on it by tetrahedra, which have no smearing but converge more slowly with the k-mesh. The density, the spin and orbital moments and the elements' shares have a Gaussian smearing of 0.1 eV. The PAW data and the cutoff, of 561 eV, are the defaults of the DFT code."]}, "run_times": {"this_property": ["r²SCAN single point (4 atoms, 1,024 k-points, spin-polarised): 11 s on 4 vCPUs (Intel Xeon).", "NumPy and SciPy, dipolar sum over the spin density: 1 s on 4 vCPUs (Intel Xeon).", "r²SCAN single point with force-theorem magnetic anisotropy, continued from the converged state (4 atoms, 1,024 k-points, 8,192-point k-mesh for the non-self-consistent bands, spin-polarised): 72 s on 4 vCPUs (Intel Xeon).", "Together these used 5.6 vCPU-minutes."]}}